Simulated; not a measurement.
{"formula": "C11H12O3", "space_group": "P2_1", "property": "relaxed structure and formation energy", "method": {"name": "r²SCAN+rVV10", "program": "dft", "known_error": "On molecular and organic crystals with hydrogen in our tests, none with a Hubbard U, it put 14 formation energies 0.1 eV per atom below their measured enthalpies, and made volumes 5% too small, on average. Its competing phases and elements may have used any of our builds. Put on one zero, their energies agreed within 0.13 meV per atom in nine of ten, but about one magnetic run in fifty ended in another state."}, "notes": ["The hull is built from a list of measured and predicted phases of these elements, in the same method. Most of those were relaxed by a learned potential and then loosely by DFT, which in a few left the potential's cell as it was.", "The formation energy leaves out zero-point energy, which matters with so much hydrogen.", "The cohesive energy is relative to free atoms, and not to free molecules.", "An organic compound can lie far above the hull and still keep, since its bonds change only over high barriers.", "The groups are judged by their atoms' distances, and leave out bonds to metals.", "A label such as C1 counts that element's sites, in the structure's order.", "The formation energy is relative to graphite, H₂ molecules and O₂ molecules.", "Our list of phases has no other structure of this formula, so none was compared.", "In a crystal of molecules, the gap in r²SCAN+rVV10 was typically 35 to 45% narrower than by G₀W₀ in our tests."], "structure": {"cell": {"a": 6.765, "b": 7.692, "c": 8.489, "beta": 92.93}, "sites": [["C", "2a", 0.0095, 0, 0.2415], ["C", "2a", 0.0176, 0.265, 0.3991], ["C", "2a", 0.1128, 0.643, 0.7046], ["C", "2a", 0.1496, 0.4859, 0.2573], ["C", "2a", 0.1832, 0.0441, 0.1377], ["C", "2a", 0.2177, 0.2298, 0.0834], ["C", "2a", 0.2206, 0.0244, 0.3094], ["C", "2a", 0.2328, 0.2095, 0.3765], ["C", "2a", 0.2804, 0.3305, 0.2386], ["C", "2a", 0.3665, 0.2289, 0.524], ["C", "2a", 0.3763, 0.2375, 0.9629], ["H", "2a", 0.0262, 0.7558, 0.4791], ["H", "2a", 0.0561, 0.3734, 0.7788], ["H", "2a", 0.0801, 0.2836, 0.03], ["H", "2a", 0.2171, 0.9385, 0.0589], ["H", "2a", 0.3025, 0.9179, 0.364], ["H", "2a", 0.3204, 0.1387, 0.6141], ["H", "2a", 0.3321, 0.1582, 0.8604], ["H", "2a", 0.3601, 0.3607, 0.5718], ["H", "2a", 0.3984, 0.3705, 0.9223], ["H", "2a", 0.4356, 0.3683, 0.2383], ["H", "2a", 0.5193, 0.2006, 0.4975], ["H", "2a", 0.517, 0.1879, 0.0132], ["O", "2a", -0.0028, 0.4436, 0.35], ["O", "2a", 0.1607, 0.6294, 0.2016], ["O", "2a", 0.2903, 0.6617, 0.7284]], "relaxed_in": "r²SCAN+rVV10", "before_relaxation": {"source": "a measured one from the Crystallography Open Database", "space_group": "P2_1", "cell": {"a": 6.93, "b": 7.77, "c": 8.627, "beta": 92.4}, "sites": [["C", "2a", 0.0142, 0, 0.2409], ["C", "2a", 0.0226, 0.2623, 0.3957], ["C", "2a", 0.1047, 0.6436, 0.7063], ["C", "2a", 0.1542, 0.4801, 0.2566], ["C", "2a", 0.1843, 0.0422, 0.1376], ["C", "2a", 0.2175, 0.226, 0.0843], ["C", "2a", 0.2199, 0.0228, 0.3074], ["C", "2a", 0.2319, 0.2074, 0.3727], ["C", "2a", 0.2808, 0.3253, 0.2362], ["C", "2a", 0.3636, 0.2258, 0.5173], ["C", "2a", 0.3737, 0.2336, 0.9642], ["H", "2a", 0.0114, 0.7525, 0.4968], ["H", "2a", 0.0454, 0.3849, 0.7706], ["H", "2a", 0.0942, 0.2736, 0.0385], ["H", "2a", 0.2236, 0.9483, 0.0692], ["H", "2a", 0.2917, 0.9251, 0.3545], ["H", "2a", 0.3197, 0.1575, 0.6028], ["H", "2a", 0.3336, 0.1609, 0.8759], ["H", "2a", 0.3682, 0.3466, 0.5513], ["H", "2a", 0.3869, 0.3511, 0.9285], ["H", "2a", 0.4177, 0.3568, 0.2389], ["H", "2a", 0.4939, 0.1902, 0.4958], ["H", "2a", 0.4954, 0.1957, 0.0085], ["O", "2a", 0.0048, 0.4397, 0.3484], ["O", "2a", 0.1686, 0.623, 0.2036], ["O", "2a", 0.2763, 0.664, 0.7318]]}}, "values": {"formation_energy_eV_per_atom": -0.242, "energy_above_hull_meV_per_atom": 202, "cohesive_energy_eV_per_atom": 4.91, "band_gap_eV": 3.93, "gap_is_direct": true, "least_direct_gap_eV": 3.93, "density_g_per_cm3": 1.45, "volume_Å3_per_atom": 8.48, "magnetic_order": "none", "covalent_groups_of_non_metals_per_formula_unit": {"C11H12O3": 1}, "dimensions_of_bonding": 0, "is_polar": true, "nearest_neighbours_Å": {"C–H": 1.08, "C–O": 1.2, "C–C": 1.46}, "neighbours": {"C1, C5, C6, C7 and C9": "1 H at 1.08 to 1.10 Å and 3 C at 1.46 to 1.57 Å", "C2": "1 H at 1.09 Å, 1 O at 1.44 Å and 2 C at 1.53 and 1.54 Å", "C3": "1 O at 1.22 Å and 2 C at 1.46 and 1.53 Å", "C4": "2 O at 1.20 and 1.37 Å and 1 C at 1.50 Å", "C8": "4 C (1 at 1.51, 1 at 1.53 and 2 at 1.54 Å)", "C10 and C11": "3 H at 1.09 Å and 1 C at 1.51 to 1.52 Å", "H1, H2, H3, H4, H5, H6, H7, H8, H9, H10, H11 and H12": "1 C at 1.08 to 1.10 Å", "O1": "2 C at 1.37 and 1.44 Å (109° apart)", "O2 and O3": "1 C at 1.20 to 1.22 Å"}, "lowest_mixture_of_other_formulas": [{"formula": "C", "share_of_atoms": 0.365}, {"formula": "H2O", "space_group": "R-3", "share_of_atoms": 0.346, "formation_energy_eV_per_atom": -1.067, "structure_is_from": "the Materials Project"}, {"formula": "CH4", "space_group": "I-43m", "share_of_atoms": 0.288, "formation_energy_eV_per_atom": -0.258, "structure_is_from": "the Materials Project"}], "energy_above_that_mixture_meV_per_atom": 202}, "measured": ["Measured at 150 K: a = 6.930 Å, b = 7.770 Å, c = 8.627 Å and β = 92.40° (Yan et al., The Journal of organic chemistry, 2017; COD 4032665). The relaxed volume is 5.0% smaller. In the measured cell, the relaxed fractional coordinates put every atom but H within 0.11 Å of its measured place, and every H within 0.21 Å. A measured place of H is often rough, above all where it was found with X-rays, which hardly see H and put it too near the atom that it is bonded to."], "notes_on_the_results": {"notes": ["DFT reaches this structure both by itself and after a learned potential has taken the relaxation's first steps. No distortion of lower symmetry was looked for, except any that an order of spins or orbitals brings, so the crystal may be unstable against one.", "The strongest bonds, judged by their lengths, form separate C₁₁H₁₂O₃ groups, and the shortest contact between those is H–H at 2.09 Å. Between atoms other than H it is C–O at 3.05 Å.", "No moments survive from a start with parallel spins.", "The band gap is direct, at the zone-boundary point k = (0.5, 0, 0). The valence bands are as high at a point near k = (0.43, 0, 0.3), to within 0.01 eV. Here k is in the reciprocal axes of the conventional cell."]}, "run_times": {"relaxation_and_ground_state": ["The learned potential PET-MAD, first guess at the structure, which DFT may not use (52 atoms): 46 s on 4 vCPUs (AMD EPYC).", "r²SCAN+rVV10 single point, 2 runs (52 atoms, 24 k-points, spin-polarised): 13 to 14 s each on 16 vCPUs (AMD EPYC).", "r²SCAN+rVV10 relaxation, 4 runs (52 atoms): from 12 s (3×3×3 k-mesh, 2 steps) to 26 s (24 k-points, 14 steps) on 16 vCPUs (AMD EPYC), summing to 78 s.", "r²SCAN+rVV10 single point with band energies, 2 runs (52 atoms, 24 k-points): 16 s (bands at 32 k-points) and 28 s (bands at 74 k-points) on 16 vCPUs (AMD EPYC).", "Together these used 43 vCPU-minutes."]}}